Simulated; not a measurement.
{"material": "amorphous Si₈₀B₂₀ oxynitride with 30% N", "nominal_atomic_percent": {"B": 7.54, "N": 18.69, "O": 43.61, "Si": 30.16}, "how_its_cells_were_made": "The learned potential PET-MAD-S 1.6 cooled 6 melts of about 100 atoms (starting temperature 4200 to 4500 K) at 120 K/ps, with its pressure corrected to DFT's, to 45% of their starting temperature, and then to 300 K in a few ps. VASP, in r²SCAN+rVV10 without spin, then relaxed each glass's atoms and volume at 0 K. Springs kept the hot anions from pairing. So fast a quench leaves more disorder than a real glass has, and the composition may really crystallise or unmix.", "cell": "Number 1 of 6. One cell's values scatter about the glass's.", "atoms_in_the_cell": {"B": 7, "N": 19, "O": 44, "Si": 31}, "structure": {"method": "A learned potential's quench, last relaxed in r²SCAN+rVV10 by our DFT code.", "cubic_cell_side_angstrom": 10.893, "positions_angstrom": {"B": [[0.95, 4.36, 8.73], [1.5, 3.41, 4.29], [4.78, 6.28, 10.18], [7.8, 0.59, 3.02], [6.87, 4.01, 8.04], [0.85, 4.9, 6.27], [6.14, 2.27, 4.27]], "N": [[8.38, 1.43, 1.9], [2.34, 4.56, 1.48], [6.31, 6.3, 4.61], [4.97, 1.91, 4.97], [3.93, 2.68, 10.38], [3.92, 0.13, 3.53], [10.73, 3.4, 8.85], [5.44, 0.91, 8.71], [5.42, 7.52, 10.65], [0.41, 0.79, 2.19], [1.37, 3.62, 5.75], [4.13, 6.32, 8.89], [8.78, 10.32, 3.15], [6.78, 0.99, 3.87], [1.3, 5.2, 7.61], [1.93, 4.69, 9.74], [4.73, 5.13, 0.17], [1.37, 2.35, 10.76], [1.01, 1.29, 7.78]], "O": [[10.79, 8.7, 2.89], [3.02, 0.2, 8.96], [6.66, 3.53, 4.07], [4.12, 8.19, 4.64], [0.6, 4.07, 3.5], [7.31, 10.49, 7.99], [0.01, 0.53, 10.29], [1.45, 6.54, 3.0], [6.69, 9.96, 10.42], [2.6, 9.83, 6.67], [6.5, 4.61, 6.87], [5.99, 3.94, 9.08], [5.8, 7.56, 2.51], [2.59, 0.22, 0.94], [9.57, 8.26, 5.14], [10.89, 5.77, 5.59], [8.45, 6.27, 6.39], [0.78, 9.66, 8.51], [6.02, 7.16, 6.99], [8.87, 3.53, 10.86], [7.92, 1.35, 10.13], [5.2, 10.44, 6.12], [1.55, 8.26, 4.91], [4.82, 4.92, 2.83], [3.56, 6.98, 1.52], [8.59, 7.45, 2.95], [2.51, 2.7, 3.68], [3.3, 2.58, 7.77], [2.34, 9.04, 2.52], [8.33, 6.76, 0.51], [10.28, 5.54, 1.79], [4.55, 9.54, 1.35], [10.51, 7.59, 7.44], [10.15, 8.02, 9.96], [5.23, 8.96, 8.39], [6.26, 9.37, 4.23], [8.13, 3.52, 8.22], [1.7, 7.38, 9.18], [3.31, 7.46, 6.85], [7.6, 5.15, 2.4], [2.47, 1.22, 5.66], [9.24, 5.63, 9.25], [6.39, 2.94, 0.67], [7.63, 7.78, 9.14]], "Si": [[1.33, 8.11, 3.3], [2.39, 5.98, 8.75], [5.65, 7.87, 4.09], [9.88, 6.98, 6.11], [9.34, 8.73, 3.6], [3.45, 1.57, 4.4], [1.86, 10.66, 7.89], [0.34, 8.15, 8.76], [5.71, 10.52, 7.58], [3.84, 5.38, 1.63], [8.77, 6.18, 1.95], [3.31, 10.27, 2.13], [4.83, 7.97, 1.3], [8.86, 7.04, 9.93], [4.64, 7.43, 7.73], [1.11, 0.9, 0.7], [6.92, 0.36, 9.43], [7.9, 2.36, 0.54], [2.91, 8.56, 5.7], [0.91, 5.16, 2.35], [6.88, 6.02, 6.19], [5.33, 3.64, 10.52], [6.34, 4.99, 3.44], [3.88, 1.62, 9.01], [6.35, 8.55, 9.73], [5.48, 0.01, 4.48], [0.47, 1.85, 9.36], [2.01, 2.31, 6.76], [2.47, 3.59, 0.0], [9.76, 0.47, 2.22], [9.23, 4.01, 9.32]]}}, "density": {"method": "The volume that VASP's r²SCAN+rVV10 gave after the learned potential's quench.", "known_error": "It was 4% from the measured density (root mean square) in 45 oxide glasses and dense films.", "g_per_cm3": 2.46}, "thermal_conductivity": {"method": "Calculated by the harmonic theory of Allen and Feldman, in r²SCAN+rVV10 without spin, by our plane-wave PAW DFT code. That relaxed the cell's atoms again at its volume, to 0.003 eV/Å, and found its force constants by perturbation theory, at 500 eV and Γ. They were interpolated to 4×4×4 wavevectors, with the long-ranged forces of the Born charges. A mode's diffusivity sums its couplings to the others by the heat flux, and we gave that sum's delta function a Gaussian's standard deviation of 1.7 meV, which is four spacings of the lower half of the modes. The modes have Bose–Einstein statistics, and the structure is frozen at every temperature. Anharmonicity, the long free paths of sound waves, any electrons' heat and a film's interfaces are left out.", "known_error": "It usually reads low, and it failed its check on films. For about 55 bulk oxide glasses at room temperature, it gave a median 0.8 of the measured value, and 0.65 to 1.1 for eight in ten. About a quarter of those were measured as diffusivities, which we multiplied by our own heat capacities. For 19 oxide and nitride films the median was 0.8 too, but that range was 0.5 to 1.6, and it predicted the changes between one laboratory's films no better than assuming none. In–Zn and In–Ga–Zn oxides read 0.45 to 0.75, and no oxide of Hf or Zr could be checked. Other temperatures are nearly unchecked, and the cold values can be much lower still, as Si₃N₄'s was at 100 K.", "at_300_k_w_per_m_k": 1.02, "along_x_y_and_z_at_300_k_w_per_m_k": [1.03, 1.07, 0.969], "by_temperature_w_per_m_k": {"100 K": 0.443, "150 K": 0.656, "200 K": 0.814, "250 K": 0.933, "300 K": 1.02, "400 K": 1.15, "500 K": 1.22, "600 K": 1.28}}, "dielectric_response": {"method": "Perturbation theory in r²SCAN+rVV10 by our DFT code, on a shifted 2×2×2 mesh, with the ions' part from the harmonic modes at Γ. One soft mode can dominate that part in a cell.", "known_error": "These weren't themselves checked against measurements. In 356 oxide cells both constants were a median 2% above those of a method in VASP, whose static constant erred by about 25% against measured oxides. That one was 1.6 to 1.8 times too high for five of nine films with much La or Zr, and only 0.4 to 0.6 of the four highest measured constants, those of Nb₂O₅, SrTa₂O₆, LaLuO₃ and a bismuth borate.", "electronic_dielectric_constant": 2.68, "static_dielectric_constant": 4.98, "mean_born_charges_e": {"B": 2.08, "N": -2.0, "O": -1.75, "Si": 3.24}}, "run_times": ["r²SCAN+rVV10 relaxation, perturbation theory with a field and Allen–Feldman sums in our DFT code (101 atoms): 384 s on 16 vCPUs (AMD EPYC)."]}